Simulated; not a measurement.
{"formula": "KTe2O6", "space_group": "C2/m", "property": "orbital make-up of the electronic states", "method": {"name": "r²SCAN, with Löwdin's projections of the states", "program": "our DFT code", "known_error": "In our tests on 61 crystals, our DFT code and VASP agreed within 0.05 eV on a centre and 1 point on a share nine times in ten, but another choice of orbitals often changes a share by 10 to 60% of itself, and typically moves a centre by 0.1 eV, or by 0.3 for an early metal's d and 0.7 for a metal's p."}, "notes": ["Our DFT code projects the states on free atoms' orbitals, made orthogonal by Löwdin's method, and our own script averages over energy, so counts and shares are approximate.", "A shell's centre is the mean energy of the middle 80% of its filled states, over all its element's atoms, and its marks are the means around their 10% and 90% points. Its count includes its share of the bonds, so a formally empty shell has one too.", "What a shell has below the lowest energy that is counted, as in the 2s bands of N, O and F, is left out, so its count can be short.", "Energies are from the valence-band top, and states are counted down to −12 eV, or −17 for K 3p and Te 5s. A shell may have gaps between its marks, so its centre is a mean and needn't be a level. Weight in a distant band can pull a mark far out, and the centre too.", "The shares of the highest filled and the lowest empty state are means over any states that are degenerate with them. Those within 0.3 eV can differ, since a flatter band nearby can outweigh that state.", "The rest of the states lies in shells that aren't named, such as most elements' outer s, or in no orbital, as between the atoms. Most metals' empty p shells aren't projected on, so their neighbours' counts and shares take in part of that weight.", "These states are calculated without spin–orbit coupling, which would split Te 5p.", "The remaining notes are on the crystal's structure and ground state.", "The gap in r²SCAN is typically 20 to 30% too narrow, by our tests."], "caution": "The crystal's structure or ground state is in some doubt; see the notes after the results.", "structure": {"cell": {"a": 12.428, "b": 7.268, "c": 12.127, "beta": 106.7}, "sites": [["K", "4i", 0.0575, 0, 0.6865], ["K", "4i", 0.4092, 0, 0.8083], ["Te", "2a", 0, 0, 0], ["Te", "2d", 0, 0.5, 0.5], ["Te", "4e", 0.25, 0.25, 0], ["Te", "4f", 0.25, 0.25, 0.5], ["Te", "4i", 0.2375, 0, 0.2599], ["O", "4i", 0.0843, 0, 0.1597], ["O", "4i", 0.2401, 0, 0.5561], ["O", "4i", 0.3025, 0, -0.0019], ["O", "4i", 0.4964, 0, 0.3499], ["O", "8j", 0.0886, 0.1884, 0.9569], ["O", "8j", 0.1156, 0.2972, 0.5418], ["O", "8j", 0.1664, 0.1876, 0.3452], ["O", "8j", 0.2392, 0.2649, 0.8428]], "relaxed_in": "r²SCAN", "starting_structure": "a measured one from the Crystallography Open Database"}, "values": {"filled_shells": {"K 3p": {"electrons_per_atom": 6.0, "centre_eV": -11.78, "lower_mark_eV": -12.0, "upper_mark_eV": -11.5}, "Te 5s": {"electrons_per_atom": 0.9, "centre_eV": -9.82, "lower_mark_eV": -12.2, "upper_mark_eV": -2.4}, "Te 5p": {"electrons_per_atom": 1.4, "centre_eV": -6.03, "lower_mark_eV": -8.7, "upper_mark_eV": -2.9}, "O 2p": {"electrons_per_atom": 5.0, "centre_eV": -3.12, "lower_mark_eV": -7.0, "upper_mark_eV": -1.0}}, "shares_within_0.3_eV_of_the_valence_band_top_percent": {"O 2p": 86, "Te 5s": 8, "Te 5p": 4, "the rest": 3}, "shares_within_0.3_eV_of_the_conduction_band_bottom_percent": {"O 2p": 43, "Te 5s": 31, "Te 5p": 12, "the rest": 14}, "shares_of_the_highest_filled_state_percent": {"O 2p": 79, "Te 5s": 13, "Te 5p": 5, "the rest": 3}, "shares_of_the_lowest_empty_state_percent": {"O 2p": 44, "Te 5s": 30, "Te 5p": 13, "the rest": 14}}, "ground_state": {"method": "r²SCAN", "program": "our DFT code", "energy_above_hull_meV_per_atom": 0, "magnetic_order": "none"}, "notes_on_the_results": {"notes": ["The highest energy at which K 3p holds most of the states is −11.44 eV, with no empty range between that and the next filled states.", "The remaining notes are on the crystal's structure and ground state.", "Learned potentials relaxed some other structures of this formula and put them higher, and DFT didn't calculate them, so one may still be lower."]}, "run_times": {"this_property": ["Our DFT code, r²SCAN single point with density of states (36 atoms, 48 k-points, 405-point k-mesh for the density of states): 1.8 min on 16 vCPUs (AMD EPYC)."]}}